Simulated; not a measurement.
{"formula": "Ba2AuBi2", "space_group": "C2/m", "property": "Mössbauer parameters", "of": {"nucleus": "197Au"}, "method": {"name": "r²SCAN+rVV10", "program": "dft", "known_error": "Those of linear gold(I) were 11 to 38% too small, and those of square-planar gold(III) up to 1.9 mm/s off, most of all where the measured one is near zero."}, "notes": ["Spin–orbit coupling is left out, which can move the gradients at and beside Au and Bi. In our tests it moved some heavy elements' by next to nothing, and Bi's in Bi₂Se₃ by over half.", "The line was fitted to shifts from −1.47 to +2.45 mm/s, so one outside that range may be further off."], "values": {"sites": {"Au": {"isomer_shift_mm_per_s": null, "quadrupole_splitting_mm_per_s": 3.68, "Vzz_1e21_V_per_m2": 33.8, "asymmetry": 0.4, "Vzz_axis": "at 88° to its shortest bond (to Bi)"}}}, "structure": {"cell": {"a": 12.693, "b": 4.84, "c": 12.647, "beta": 112.06}, "sites": [["Ba", "4i", 0.0715, 0, 0.3968], ["Ba", "4i", 0.3119, 0, 0.8508], ["Au", "4i", 0.422, 0, 0.1901], ["Bi", "4i", 0.0642, 0, 0.92], ["Bi", "4i", 0.3348, 0, 0.3645]], "relaxed_in": "r²SCAN+rVV10", "starting_structure": "a calculated one from the Alexandria database"}, "ground_state": {"method": "r²SCAN+rVV10", "program": "dft", "energy_above_hull_meV_per_atom": 60, "magnetic_order": "none"}, "notes_on_the_results": {"notes": ["The parameters are for atoms at rest. Velocities are for the γ ray of 77.3 keV. The splitting has the sign of eQVzz, for the ground level's tabulated quadrupole moment Q of +547 mb (Stone, IAEA, INDC(NDS)-0833, 2021).", "At Au the isomer shift comes out as +3.22 mm/s.", "By Löwdin's projections in the DFT code, Au's d orbitals hold 9.71 electrons, and dxy + dx²−y² − (dxz + dyz)/2 − dz² is −0.04, with z along the axis of Vzz. These counts move charge from anions to cations, so they compare only between sites with like neighbours, and to about 0.03 electron. A positive imbalance makes Vzz more positive, but uneven p orbitals, which aren't counted, often outweigh it.", "The isomer shift is against a source in Pt, from the density at the nucleus by a straight line that is fitted to the measured shifts of 12 sites. It misses those by nearly a fifth of their range, so the shift isn't given as a value."]}, "run_times": {"this_property": ["r²SCAN+rVV10 single point with electric field gradients (10 atoms, 1,152 k-points): 47 s on 16 vCPUs (Intel Xeon).", "r²SCAN+rVV10 single point with electric field gradients on a coarser k-mesh as a check (10 atoms, 540 k-points): 1.7 min on 4 vCPUs (Intel Xeon).", "r²SCAN+rVV10 single point (10 atoms, 240 k-points): 20 s on 16 vCPUs (AMD EPYC).", "Together these used 25 vCPU-minutes."]}}